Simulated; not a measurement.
{"formula": "C5H9AuBr3N", "space_group": "Pnma", "property": "Bader charges", "method": {"name": "r²SCAN+rVV10, with Bader's analysis of the density", "program": "our DFT code", "known_error": "In our tests on over 100 crystals, our DFT code's and VASP's mean charges of an element differed by 0.01 e in the median, and by about 0.3 e at most, in perchlorates, where our DFT code's match a calculation with all the electrons."}, "notes": ["Sites are numbered by element in the order of the structure's list, and are given only where an element's atoms differ by 0.05 e or more.", "A Bader charge is not an oxidation state: in a salt it's usually smaller, and in an alloy it also counts how the atoms share the space.", "Our own script averages the atoms' charges, and gives any maximum of the density on a bond between two like atoms of a non-metal or metalloid to those atoms.", "The values leave out spin–orbit coupling."], "caution": "The crystal's structure or ground state is in some doubt; see the notes after the results.", "values": {"mean_charges_e": {"N": -1.44, "H": 0.04, "Au": 0.63, "C": 0.28, "Br": -0.31}, "charges_of_unlike_sites_e": {"C1": 0.39, "C2": -0.03, "C3": 1.05, "C4": -0.02, "Br1": -0.34, "Br2": -0.31, "Br3": -0.27}, "mean_basin_volumes_Å3": {"N": 16.5, "H": 7.2, "Au": 20.7, "C": 9.3, "Br": 37.5}}, "structure": {"cell": {"a": 9.277, "b": 7.038, "c": 16.295}, "sites": [["N", "4c", 0.1767, 0.25, 0.0547], ["H", "4c", 0.0811, 0.25, 0.2515], ["H", "8d", -0.0834, 0.0746, 0.0557], ["H", "8d", 0.0961, 0.567, 0.8363], ["H", "8d", 0.0453, 0.5564, 0.1144], ["H", "8d", 0.2754, 0.6231, 0.7048], ["Au", "4c", 0.4497, 0.25, 0.944], ["C", "4c", 0.0711, 0.25, 0.1208], ["C", "4c", 0.1575, 0.25, 0.2006], ["C", "4c", 0.2727, 0.25, 0.0099], ["C", "8d", -0.0209, 0.0715, 0.1124], ["Br", "4c", 0.1755, 0.25, 0.6308], ["Br", "4c", 0.0829, 0.25, 0.4249], ["Br", "4c", 0.3121, 0.25, 0.8156]], "relaxed_in": "r²SCAN+rVV10", "starting_structure": "a measured one from the Crystallography Open Database"}, "ground_state": {"method": "r²SCAN+rVV10", "program": "our DFT code", "energy_above_hull_meV_per_atom": 183, "magnetic_order": "none"}, "notes_on_the_results": {"notes": ["The remaining notes are on the crystal's structure and ground state.", "The crystal's relaxation moved far from the starting structure.", "Its volume ends 6% smaller and its cell's a ends 6% shorter than in the measured structure from which it began. The calculation leaves out thermal and zero-point expansion.", "In our tests on crystals of molecules, so narrow a gap in r²SCAN+rVV10 was typically 25 to 40% narrower than HSE06's."]}, "run_times": {"this_property": ["Our DFT code, r²SCAN+rVV10 single point with Bader charges (76 atoms, 40 k-points): 77 s on 16 vCPUs (Intel Xeon)."]}}